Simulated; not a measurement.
{"formula": "K4Ti3S14", "space_group": "C2/c", "property": "band gap under pressure", "method": {"name": "r²SCAN, from cells of slightly less and more volume with the shape and atoms relaxed, at 0 K", "program": "dft", "known_error": "In our tests of r²SCAN on nine mostly stiff crystals without moments, the gap's dE/d ln V was on average 1.0 eV from the measured one and its dE/dP 7 meV per GPa, though a soft crystal's error per GPa can be many times that."}, "notes": ["The remaining notes are on the crystal's structure and ground state.", "The gap in r²SCAN is typically 20 to 30% too narrow, by our tests."], "structure": {"cell": {"a": 21.122, "b": 8, "c": 13.053, "beta": 112.45}, "sites": [["K", "8f", 0.0718, 0.2404, 0.1476], ["K", "8f", 0.2007, 0.3212, 0.6103], ["Ti", "4e", 0, 0.7363, 0.25], ["Ti", "8f", 0.1676, 0.2539, 0.9153], ["S", "8f", 0.0385, 0.3479, 0.6016], ["S", "8f", 0.0696, 0.0852, 0.9196], ["S", "8f", 0.0863, 0.4883, 0.8689], ["S", "8f", 0.0954, 0.1616, 0.706], ["S", "8f", 0.1474, 0.0503, 0.399], ["S", "8f", 0.1733, 0.481, 0.3343], ["S", "8f", 0.2208, 0.2903, 0.1031]], "relaxed_in": "r²SCAN", "starting_structure": "a calculated one from the Materials Project"}, "values": {"gap_slope_with_pressure_meV_per_GPa": -62.1, "gap_slope_with_log_volume_eV": 1.19, "least_direct_gap_slope_with_log_volume_eV": 1.19, "hydrostatic_bulk_modulus_GPa": 19.2}, "ground_state": {"method": "r²SCAN", "program": "dft", "energy_above_hull_meV_per_atom": 0, "band_gap_eV": 1.45, "magnetic_order": "none"}, "notes_on_the_results": {"notes": ["With 2% less and more volume (steps of 0.02 in ln V), and the shape and atoms relaxed, the pressure changes by +0.41 and −0.36 GPa, which is a bulk modulus of 19.2 GPa. Each 1% of volume changes a by 0.38%, b by 0.32% and c by 0.44%, and the angles too.", "The r²SCAN gap changes by −24 meV when squeezed and by +24 meV when stretched, so dE/d ln V is 1.19 eV and dE/dP is −62.1 meV per GPa.", "The gap stays direct, so the least direct gap has nearly the same slope."]}, "run_times": {"this_property": ["r²SCAN relaxation in a fixed cell, 9 runs (42 atoms, 45 k-points): from 35 s to 2.2 min (both of those: 6 steps) on 16 vCPUs, summing to 11 min.", "r²SCAN single point with band energies, 3 runs (42 atoms, 12 k-points, bands at 26 k-points): 21 to 24 s each on 16 vCPUs (Intel Xeon), summing to 67 s.", "Together these used 3.3 vCPU-hours."]}}